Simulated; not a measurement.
{"formula": "Fe2Pt9Zn", "space_group": "P4/mmm", "property": "electric field gradients and quadrupole couplings", "method": {"name": "r²SCAN", "program": "dft", "known_error": "These runs use the DFT code's usual PAW data, as the ground state did."}, "notes": ["The gradients are for atoms at rest. Vzz is the tensor's principal value of largest size. A coupling is the size of eQVzz/h, for the isotope's tabulated quadrupole moment Q (Stone, IAEA, INDC(NDS)-0833, 2021). A site's number counts its element's sites in the structure's order.", "Spin–orbit coupling is left out, which can move the gradients at and beside Pt. In our tests it moved some heavy elements' by next to nothing, and Bi's in Bi₂Se₃ by over half.", "The remaining notes are on the crystal's structure and ground state.", "r²SCAN can give a metal moments that are too large, or that the real one lacks, and can choose the wrong order."], "caution": "Some of these results are doubtful; see the notes after them.", "values": {"sites": {"Fe": {"Vzz_1e21_V_per_m2": -1.04, "asymmetry": 0.13}, "Pt1": {"Vzz_1e21_V_per_m2": -5.01, "asymmetry": 0.15, "Vzz_axis": "along c"}, "Pt2": {"Vzz_1e21_V_per_m2": -6.39, "asymmetry": 0.12, "Vzz_axis": "at right angles to c"}, "Pt3": {"Vzz_1e21_V_per_m2": -6.89, "asymmetry": 0.23, "Vzz_axis": "along c"}, "Pt4": {"Vzz_1e21_V_per_m2": -6.74, "asymmetry": 0.1, "Vzz_axis": "at right angles to c"}, "Zn": {"Vzz_1e21_V_per_m2": 0.49, "asymmetry": 0.13, "isotope": "67Zn", "quadrupole_coupling_size_MHz": 1.44, "highest_NQR_line_MHz": 0.43}}}, "structure": {"cell": {"a": 3.883, "c": 11.678}, "sites": [["Fe", "2g", 0, 0, 0.3311], ["Pt", "1c", 0.5, 0.5, 0], ["Pt", "2e", 0, 0.5, 0.5], ["Pt", "2h", 0.5, 0.5, 0.3343], ["Pt", "4i", 0, 0.5, 0.1685], ["Zn", "1a", 0, 0, 0]], "relaxed_in": "r²SCAN", "starting_structure": "a calculated one from the Alexandria database"}, "ground_state": {"method": "r²SCAN", "program": "dft", "energy_above_hull_meV_per_atom": 0, "magnetic_order": "antiferromagnetic"}, "notes_on_the_results": {"notes": ["By Löwdin's projections in the DFT code, Pt2's d orbitals hold 8.99 electrons, and dxy + dx²−y² − (dxz + dyz)/2 − dz² is +0.07, with z along the axis of Vzz; Pt3's d orbitals hold 8.99 electrons, and dxy + dx²−y² − (dxz + dyz)/2 − dz² is +0.06, with z along the axis of Vzz; Pt4's d orbitals hold 9.02 electrons, and dxy + dx²−y² − (dxz + dyz)/2 − dz² is +0.09, with z along the axis of Vzz. These counts move charge from anions to cations, so they compare only between sites with like neighbours, and to about 0.03 electron. A positive imbalance makes Vzz more positive, but uneven p orbitals, which aren't counted, often outweigh it.", "The gradient at Pt1, Pt2, Pt3 and Pt4 is what is left of large parts that cancel.", "At Fe and Zn, a coarser mesh of k-points may change the gradient by up to a quarter, or by 0.04 × 10²¹ V/m² where it is small.", "We haven't compared a gradient at Pt1, Pt2, Pt3 and Pt4 with measurement, so the known error doesn't cover it.", "The gradients are those of the magnetic state, whose order, uneven filling of the orbitals or slight distortion can give a site a gradient or an asymmetry that the structure's symmetry forbids. Where it makes a site's atoms differ, the largest is given. Vzz runs from −6.39 to −4.77 at Pt2. An NQR line leaves out the hyperfine field of that order, which would split it."]}, "run_times": {"this_property": ["r²SCAN single point with electric field gradients (24 atoms, 528 k-points, spin-polarised): 6.2 min on 16 vCPUs (Intel Xeon).", "r²SCAN single point with electric field gradients on a coarser k-mesh as a check (24 atoms, 270 k-points, spin-polarised): 1.8 min on 16 vCPUs (Intel Xeon).", "r²SCAN single point (24 atoms, 400 k-points, spin-polarised): 2.1 min on 16 vCPUs (AMD EPYC).", "Together these used 2.7 vCPU-hours."]}}